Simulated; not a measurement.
{"formula": "Li5Ca9(BO3)7F2", "space_group": "P1", "property": "band gap", "method": {"name": "HSE06, without phonons or spin–orbit coupling, but for the values that name the coupling", "program": "dft"}, "caution": "The crystal's structure or ground state is in some doubt; see the notes after the results.", "structure": {"cell": {"a": 3.545, "b": 12.838, "c": 12.892, "alpha": 60.12, "beta": 88.17, "gamma": 87.96}, "sites": [["Li", "1a", 0, 0, 0], ["Li", "1a", 0.0281, 0.4481, 0.8853], ["Li", "1a", 0.0721, 0.6761, 0.4764], ["Li", "1a", 0.5233, 0.1156, 0.5116], ["Li", "1a", 0.9917, 0.5174, 0.161], ["Ca", "1a", 0.0175, 0.8594, 0.7197], ["Ca", "1a", 0.0532, 0.0941, 0.3313], ["Ca", "1a", 0.4678, 0.5204, 0.3678], ["Ca", "1a", 0.497, 0.7972, 0.9961], ["Ca", "1a", 0.4982, 0.2297, 0.8465], ["Ca", "1a", 0.524, 0.3548, 0.1005], ["Ca", "1a", 0.5417, 0.62, 0.6965], ["Ca", "1a", 0.6018, 0.8839, 0.27], ["Ca", "1a", 0.9971, 0.2518, 0.5878], ["B", "1a", 0.0166, 0.6124, 0.9268], ["B", "1a", 0.0234, 0.7279, 0.2137], ["B", "1a", 0.0411, 0.1377, 0.0949], ["B", "1a", 0.5003, 0.0283, 0.8014], ["B", "1a", 0.5097, 0.3177, 0.3359], ["B", "1a", 0.5574, 0.8501, 0.5031], ["B", "1a", 1.0077, 0.4484, 0.6232], ["O", "1a", 0.0121, 0.4942, 0.0187], ["O", "1a", 0.0123, 0.7074, 0.9477], ["O", "1a", -0.0027, 0.3314, 0.7157], ["O", "1a", 0.0252, 0.6331, 0.8106], ["O", "1a", 0.041, 0.2295, 0.1221], ["O", "1a", 0.0634, 0.5414, 0.6439], ["O", "1a", 0.0928, 0.0208, 0.1887], ["O", "1a", 0.1577, 0.7377, 0.3075], ["O", "1a", 0.4979, 0.011, 0.9162], ["O", "1a", 0.4913, 0.4306, 0.2372], ["O", "1a", 0.5006, 0.9281, 0.7877], ["O", "1a", 0.5027, 0.1428, 0.7056], ["O", "1a", 0.5033, 0.3031, 0.4497], ["O", "1a", 0.5296, 0.8312, 0.6178], ["O", "1a", 0.5344, 0.2175, 0.3231], ["O", "1a", 0.5649, 0.963, 0.4043], ["O", "1a", 0.5781, 0.7524, 0.4851], ["O", "1a", 0.9543, 0.8293, 0.1056], ["O", "1a", 0.9597, 0.6161, 0.2296], ["O", "1a", 0.9655, 0.47, 0.5069], ["O", "1a", 0.9878, 0.1605, 0.9812], ["F", "1a", 0.0246, 0.0719, 0.5425], ["F", "1a", 0.5305, 0.4078, 0.8845]], "relaxed_in": "r²SCAN", "starting_structure": "a measured one from the Crystallography Open Database"}, "values": {"band_gap_eV": 6.02, "gap_type": "direct", "valence_top_at": "Γ", "conduction_bottom_at": "Γ", "least_direct_gap_eV": 6.02, "band_gap_with_spin_orbit_eV": 6.02}, "ground_state": {"method": "r²SCAN", "program": "dft", "energy_above_hull_meV_per_atom": 5, "band_gap_eV": 4.9, "magnetic_order": "none"}, "notes_on_the_results": {"notes": ["Spin–orbit coupling doesn't change the gap in r²SCAN on this structure, and so is taken not to change HSE06's.", "The remaining notes are on the crystal's structure and ground state.", "The crystal's relaxation moved far from the starting structure."], "on_the_method": {"known_error": "In our tests on 19 crystals other than halides to which it gave over 6 eV, HSE06 missed the measured gap, mostly an edge of absorption, by 0.65 eV on average, and was usually too narrow."}}, "run_times": {"this_property": ["HSE06 single point with band energies (44 atoms, 16 k-points, bands at 4 k-points): 44 s on 32 vCPUs (AMD EPYC).", "r²SCAN+SOC single point with band energies (44 atoms, 24 k-points, with a search for the band edges over many further k-points): 4.2 min on 16 vCPUs (AMD EPYC).", "Together these used 90 vCPU-minutes.", "Of these, the runs added for a study of the band edges with spin–orbit coupling (methods run: r²SCAN+SOC) used 66 vCPU-minutes.", "A calculation may also rest on runs that weren't added for it."]}}